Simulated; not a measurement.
{"material": "amorphous Al₆₅Si₃₅ oxynitride with 43% N", "family": "silicate glasses and oxynitrides", "design": {"base": "Si", "second": "Al", "second_percent": 65, "third": null, "third_percent": 0, "fourth": null, "fourth_percent": 0, "nitrogen": 43}, "nominal_atomic_percent": {"Al": 27.33, "N": 24.92, "O": 33.04, "Si": 14.71}, "method": "One cell of this glass, which learned potentials quenched from the melt and DFT then relaxed. One cell's values scatter about the glass's. Springs kept the hot anions from pairing. So fast a quench leaves more disorder than a real glass has, and the composition may really crystallise or unmix. VASP then calculated the cells in r²SCAN+rVV10 at one k-point, without spin. A cell counts as relaxed if no force is over 0.15 eV/Å. A learned potential proposes how the ions follow a strain or a field, and directions in which it slides are pinned. That can leave one cell's modulus a fifth too high. The moduli are Voigt's averages, an upper bound. Neighbours are counted within 1.32 times the cation's usual distance to its three nearest anions, and their means are over the cations. The mean bond length averages each kind of bond's median. The formation energy is from the elements' crystals and molecules, whose runs had their own cutoff and k-meshes, with no correction. The electrons' responses are plain r²SCAN's. The spectrum is of independent electrons on a finer mesh, with the empty bands raised by HSE06's shift. Tauc's line is fitted where α is 30,000 to 200,000 per cm, and no gap is given where it ends well below the cells' lowest transitions. The index is at 633 nm, from ε∞ in a finite field, with that spectrum's dispersion.", "check_against_measurements": {"summary": "Against measurements on dense films and bulk glasses of oxides and oxynitrides, this method's mean error, and its root-mean-square error in a change, were: density 1% low and 5% (45 cases); Young's modulus 18% low and 21% (29 cases); index 1% high and 3% (34 cases); dielectric constant κ 3% low and 37% (76 cases); Tauc gap 13% low and 23% (31 cases, and 1 with no value). Over amorphous materials of all sorts, they were 1% high and 2% for 50 bond lengths, and 1% high and 13% for 53 coordination numbers. No formation energy or thermal conductivity was compared.", "properties": {"density": {"bar": "met", "least_change_taken_as_resolved": "12%"}, "Young's modulus": {"bar": "missed, with an error in a change of 21% (23% among films), against a bar of 11% and 64% for predicting no change", "least_change_taken_as_resolved": "26%"}, "refractive index": {"bar": "missed, with an error in a change of 4.1% among films, against a bar of 3.5% and 19% for predicting no change", "least_change_taken_as_resolved": "7%"}, "dielectric constant κ": {"bar": "missed, with an error in a change of 37% (45% among films), against a bar of 15% and 90% for predicting no change", "least_change_taken_as_resolved": "57%"}, "Tauc gap": {"bar": "missed, with an error in a change of 23%, against a bar of 9% and 39% for predicting no change", "least_change_taken_as_resolved": "26%"}, "mean bond length": {"bar": "missed, with an error in a change of 2.7% among films, against a bar of 2% and 22% for predicting no change", "least_change_taken_as_resolved": "4%"}, "mean coordination number": {"bar": "missed, with an error in a change of 13% (15% among films), against a bar of 10% and 69% for predicting no change", "least_change_taken_as_resolved": "17%"}}}, "atoms_in_the_cell": {"Al": 27, "N": 25, "O": 33, "Si": 15}, "density_g_per_cm3": 3.004, "youngs_modulus_gpa": 186.708, "mean_coordination": 4.19, "mean_bond_length_angstrom": 1.791, "formation_energy_ev_per_atom": -2.247, "static_dielectric_constant": 8.049, "refractive_index": 1.821, "tauc_gap_ev": 4.881, "bulk_modulus_gpa": 138.344, "shear_modulus_gpa": 73.215, "electronic_dielectric_constant": 3.242, "hse06_gap_between_levels_at_gamma_ev": 4.125, "failures": [], "structure_from_the_learned_potential": {"cubic_cell_side_angstrom": 10.399, "positions_angstrom": {"Al": [[1.111, 9.874, 0.411], [2.721, 7.463, 1.261], [2.171, 4.512, 9.968], [7.216, 6.367, 4.317], [1.507, 7.008, 9.389], [7.18, 1.288, 1.025], [8.092, 9.026, 2.522], [4.887, 5.371, 2.707], [3.311, 9.572, 5.309], [9.073, 1.424, 3.441], [1.744, 6.175, 6.869], [2.769, 1.957, 6.157], [6.736, 9.586, 8.826], [7.16, 6.892, 7.507], [2.241, 3.217, 2.242], [9.56, 7.946, 8.469], [0.12, 2.476, 7.66], [3.214, 1.89, 8.819], [0.657, 5.262, 2.31], [7.778, 3.056, 4.954], [6.056, 8.693, 5.121], [7.914, 4.304, 1.856], [4.084, 0.675, 1.128], [3.4, 9.33, 8.941], [8.465, 0.383, 6.652], [0.916, 8.362, 3.418], [10.186, 2.793, 0.384]], "N": [[4.388, 1.947, 7.352], [10.099, 6.589, 9.891], [6.631, 8.156, 3.315], [7.885, 8.424, 8.069], [9.759, 3.621, 8.998], [7.78, 5.437, 0.278], [1.652, 9.585, 2.3], [0.609, 5.566, 5.551], [7.647, 0.096, 10.143], [0.147, 1.044, 0.208], [8.8, 7.119, 5.034], [2.262, 8.517, 10.173], [3.435, 3.246, 9.928], [0.918, 7.666, 7.668], [5.429, 1.898, 1.065], [6.3, 2.541, 5.886], [8.263, 2.766, 0.546], [1.383, 5.205, 8.425], [9.052, 1.394, 8.203], [6.711, 3.572, 8.632], [2.553, 0.746, 4.759], [6.132, 6.936, 5.865], [10.002, 9.643, 6.335], [1.07, 3.961, 1.019], [8.957, 5.915, 7.537]], "O": [[5.451, 4.707, 0.484], [4.898, 4.712, 6.879], [4.425, 5.534, 4.356], [8.245, 3.031, 3.192], [2.627, 9.613, 7.147], [3.866, 3.984, 2.123], [3.354, 6.715, 6.497], [1.394, 6.889, 2.481], [0.386, 1.478, 3.179], [5.068, 9.162, 8.813], [1.789, 1.883, 7.736], [6.788, 0.453, 7.455], [3.243, 0.487, 9.902], [9.351, 5.565, 2.13], [6.674, 5.242, 2.94], [2.613, 3.598, 5.635], [4.329, 7.041, 2.045], [8.72, 8.018, 1.284], [4.704, 9.592, 1.772], [1.673, 8.535, 5.077], [2.613, 6.081, 0.178], [9.609, 9.061, 3.642], [8.617, 1.476, 5.165], [1.256, 4.053, 3.527], [7.956, 0.409, 2.466], [6.065, 6.226, 8.691], [4.285, 8.529, 4.217], [8.184, 4.761, 5.215], [2.771, 1.536, 2.15], [0.103, 3.02, 5.981], [5.058, 10.146, 5.742], [10.146, 9.341, 9.475], [7.641, 9.531, 5.4]], "Si": [[5.633, 1.069, 6.515], [1.132, 4.014, 5.199], [9.065, 8.744, 5.213], [9.349, 5.776, 5.884], [5.614, 3.351, 7.239], [8.927, 6.533, 0.739], [6.513, 5.074, 9.665], [5.032, 8.38, 2.758], [4.653, 5.986, 5.883], [8.195, 2.806, 9.137], [4.626, 3.323, 0.694], [1.787, 0.643, 3.227], [10.045, 5.277, 8.702], [9.271, 0.334, 9.669], [1.13, 8.966, 6.634]]}}, "structure_relaxed_by_dft": {"cubic_cell_side_angstrom": 10.388, "positions_angstrom": {"Al": [[1.1, 9.85, 0.419], [2.72, 7.45, 1.26], [2.17, 4.507, 9.956], [7.216, 6.355, 4.304], [1.515, 6.994, 9.374], [7.168, 1.284, 1.037], [8.087, 9.026, 2.502], [4.887, 5.364, 2.688], [3.31, 9.557, 5.302], [9.065, 1.419, 3.453], [1.743, 6.176, 6.86], [2.765, 1.955, 6.142], [6.725, 9.571, 8.823], [7.148, 6.897, 7.5], [2.235, 3.212, 2.247], [9.553, 7.921, 8.466], [0.111, 2.456, 7.653], [3.206, 1.882, 8.811], [0.654, 5.258, 2.31], [7.768, 3.055, 4.947], [6.052, 8.689, 5.108], [7.906, 4.291, 1.847], [4.076, 0.674, 1.131], [3.39, 9.317, 8.933], [8.448, 0.372, 6.652], [0.916, 8.353, 3.409], [10.173, 2.783, 0.398]], "N": [[4.38, 1.946, 7.347], [10.094, 6.577, 9.876], [6.634, 8.143, 3.302], [7.888, 8.43, 8.054], [9.751, 3.608, 8.989], [7.776, 5.432, 0.273], [1.66, 9.574, 2.294], [0.605, 5.565, 5.55], [7.634, 0.078, 10.153], [0.138, 1.032, 0.217], [8.797, 7.114, 5.02], [2.262, 8.504, 10.166], [3.438, 3.248, 9.906], [0.914, 7.664, 7.66], [5.422, 1.899, 1.063], [6.281, 2.538, 5.87], [8.246, 2.764, 0.546], [1.384, 5.205, 8.415], [9.032, 1.384, 8.206], [6.703, 3.577, 8.618], [2.559, 0.746, 4.751], [6.127, 6.933, 5.858], [9.998, 9.648, 6.311], [1.068, 3.956, 1.017], [8.936, 5.914, 7.536]], "O": [[5.448, 4.706, 0.494], [4.895, 4.71, 6.862], [4.423, 5.535, 4.34], [8.244, 3.03, 3.193], [2.628, 9.604, 7.141], [3.854, 3.981, 2.122], [3.35, 6.713, 6.49], [1.394, 6.88, 2.478], [0.389, 1.485, 3.186], [5.059, 9.143, 8.787], [1.783, 1.873, 7.726], [6.777, 0.455, 7.459], [3.248, 0.484, 9.894], [9.339, 5.552, 2.126], [6.67, 5.231, 2.933], [2.608, 3.603, 5.643], [4.327, 7.028, 2.04], [8.735, 8.01, 1.283], [4.704, 9.58, 1.763], [1.672, 8.523, 5.067], [2.608, 6.071, 0.18], [9.603, 9.059, 3.626], [8.6, 1.477, 5.174], [1.254, 4.049, 3.527], [7.941, 0.419, 2.479], [6.049, 6.235, 8.683], [4.29, 8.522, 4.209], [8.163, 4.761, 5.214], [2.769, 1.534, 2.144], [0.096, 3.02, 5.982], [5.053, 10.13, 5.741], [10.138, 9.32, 9.464], [7.631, 9.522, 5.394]], "Si": [[5.626, 1.068, 6.512], [1.127, 4.015, 5.198], [9.063, 8.743, 5.198], [9.334, 5.775, 5.879], [5.604, 3.348, 7.227], [8.923, 6.525, 0.733], [6.505, 5.079, 9.655], [5.039, 8.367, 2.746], [4.652, 5.988, 5.868], [8.18, 2.802, 9.137], [4.619, 3.32, 0.694], [1.79, 0.64, 3.225], [10.032, 5.262, 8.69], [9.255, 0.317, 9.667], [1.126, 8.959, 6.624]]}}, "run_times": ["melt and quench on the learned potential PET-MAD-S 1.6 (with VASP's single points, to correct its pressure), 6 runs (100 to 102 atoms): 5,407 to 6,507 s each on 4 vCPUs (AMD EPYC).", "r²SCAN+rVV10 relaxation in VASP, 6 runs (100 to 102 atoms): 181 to 399 s each on 16 vCPUs (AMD EPYC, Intel Xeon).", "r²SCAN response to a field in VASP, 4 runs (100 to 102 atoms): 457 to 1,003 s each on 16 vCPUs (AMD EPYC).", "r²SCAN+rVV10 force constants in VASP, 4 runs (100 to 102 atoms): 501 to 698 s each on 16 vCPUs (AMD EPYC).", "r²SCAN+rVV10 elastic constants in VASP, 6 runs (100 to 102 atoms): 478 to 1,002 s each on 16 vCPUs (AMD EPYC, Intel Xeon).", "HSE06 levels in VASP, 4 runs (100 to 102 atoms): 101 to 230 s each on 16 vCPUs (AMD EPYC, Intel Xeon).", "r²SCAN optical spectrum in VASP, 4 runs (100 to 102 atoms): 295 to 369 s each on 16 vCPUs (AMD EPYC, Intel Xeon)."]}